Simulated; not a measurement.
{"formula": "YAgS2", "space_group": "P3m1", "property": "lattice thermal conductivity", "of": {"temperature_K": 600}, "method": {"name": "the phonons' Boltzmann equation with three-phonon, four-phonon and isotope scattering, and wave-like tunnelling between branches, on forces from r²SCAN", "program": "The DFT code, phono3py 4.13 and FourPhonon 1.3, with our own scripts for the force constants", "known_error": "In our tests near 300 K, some in PBEsol, crystals that were too anharmonic for this method or had imaginary modes came out at 0.3 to 4 times the measured value."}, "notes": ["The crystal is taken as perfectly ordered, and any mixing of its elements on one kind of site, as in a solid solution, would usually lower the conductivity, and greatly if their masses differ widely.", "An element's sites are numbered in the order in which the structure lists them.", "Wavevectors q are in the reciprocal axes of the conventional cell.", "The remaining notes are on the crystal's structure and ground state.", "r²SCAN puts Cu's and Ag's filled d levels too high, so such a compound's gap is typically 0.6 to 1.1 eV too narrow, and can close."], "caution": "Some of these results are doubtful; see the notes after them.", "values": {"conductivity_W_per_m_K": null}, "structure": {"cell": {"a": 4.033, "c": 6.634}, "sites": [["Ag", "1a", 0, 0, 0], ["Y", "1b", "1/3", "2/3", 0.4217], ["S", "1a", 0, 0, 0.6283], ["S", "1c", "2/3", "1/3", 0.1869]], "relaxed_in": "r²SCAN", "starting_structure": "a calculated one from the Open Quantum Materials Database"}, "ground_state": {"method": "r²SCAN", "program": "dft", "energy_above_hull_meV_per_atom": 8, "magnetic_order": "none"}, "notes_on_the_results": {"notes": ["The conductivity isn't settled, since in displacements as large as thermal motion's at 600 K the cubic forces are 31.8% of the harmonic ones, and we trust force constants of the lattice at rest only up to 30%. The fitted force constants give no imaginary phonon.", "Its phonons' widths are on average 30.5% of their frequencies, counting none as over 100%, where we trust this perturbation theory only up to 8%. The solution itself came to 0.46 W/(m K), as a mean over directions. That and the figures below may be far off, and count as no values. In our tests, crystals that were too anharmonic mostly came out at 0.4 to 0.9 times their measured conductivities, but CuI at 4 times. The force constants were fitted to the forces in 150 randomly displaced supercells, with Born charges found by perturbation theory with r²SCAN.", "By direction, the solution came to 0.54 W/(m K) in the plane of a and b, and 0.29 along c.", "The heat capacity is 1.74 MJ/(m³ K). In displacements as large as classical thermal motion's, the cubic forces are 32% of the harmonic ones. The strongest bonds set that figure, which says little of a loosely held atom. Over all the modes, most of which carry little heat, the phonons' widths are on average 30.5% of their frequencies. Four-phonon collisions make 37% of the scattering of those that carry the heat.", "Half of the heat is carried by phonons below 94 cm⁻¹, and nine tenths below 203, in a spectrum that reaches 342. Half is carried by free paths of over 0.95 nm, in modes that hold 3.7% of the heat capacity. Half is carried by phonons that are faster than 2.1 km/s, and half by those that live longer than 0.44 ps. These medians follow whichever modes still carry the heat, so more scattering can raise them.", "By frequency, in steps of 25 cm⁻¹ from zero, the shares of the heat are 27, 8, 7, 10, 13, 15, 10, 1, 2 and 4%, with 4% above 250. By branch, counted from the lowest at each wavevector, the first 6 carry 17, 12, 11, 7, 26 and 17%, and the other 6 together 10%.", "These are the 8 modes with the largest shares of the heat on this mesh of 3,971 wavevectors, each with its number of equivalent wavevectors, its frequency, speed and lifetime, and their joint share: branch 1 at q = (1/19, 0, 0), ×6, 6 cm⁻¹, 1.4 km/s, 34 ps, 3.8%; branch 3 at q = (1/19, 0, 0), ×6, 23 cm⁻¹, 4.2 km/s, 2.8 ps, 2.7%; branch 2 at q = (1/19, 0, 0), ×6, 13 cm⁻¹, 2.4 km/s, 7.9 ps, 2.5%; branch 1 at q = (1/19, 1/19, 1/11), ×12, 18 cm⁻¹, 2.3 km/s, 4.3 ps, 1.8%; branch 1 at q = (1/19, 0, 1/11), ×6, 14 cm⁻¹, 2.3 km/s, 5.9 ps, 1.5%; branch 1 at q = (1/19, 1/19, 0), ×6, 11 cm⁻¹, 1.6 km/s, 11 ps, 1.1%; branch 3 at q = (0, 0, 1/11), ×2, 21 cm⁻¹, 4.5 km/s, 2.9 ps, 1.0%; branch 2 at q = (1/19, 0, 1/11), ×6, 16 cm⁻¹, 2.5 km/s, 3.0 ps, 0.9%. The modes nearest Γ also stand for the longer waves that the mesh misses, so their shares, and those of the lowest frequencies, depend on the mesh. The four-phonon rates are sampled at random, so the lifetime and share of a mode that is scattered mostly that way can be far off.", "It would be 38% higher without four-phonon scattering, the same with one isotope of each element, and the same by relaxation times, which treat every collision as resisting the flow. Tunnelling between modes gives 50% of it, or 0.23 W/(m K), which is left out of the shares of the heat above. Our own correction for the longest sound waves, which phono3py's mesh samples poorly, gives 3% of the conductivity. In grains of 100 nm, whose walls scatter every phonon, it is 0.45 W/(m K), or 98% as much. That includes 0.23 W/(m K) of tunnelling, which was calculated again with the walls' scattering added to the modes' widths. Of the heat in those grains, tunnelling aside, half is carried below 100 cm⁻¹ and nine tenths below 211, and the lowest three branches carry 37%. With tunnelling, the conductivity within such a grain is 0.53 W/(m K) along a, 0.53 along b and 0.29 along c. Tunnelling isn't calculated again for the mean values without four-phonon scattering and with one isotope of each element, but is held at 0.23 W/(m K).", "By the fitted force constants, the lowest optical mode at Γ is 53 cm⁻¹, moving the atoms mostly perpendicular to c, with 57% of its kinetic energy on Ag, 30% on Y and 13% on S (11% on S1); and the lowest mode of the waves that double the cell, at A, is 15 cm⁻¹, moving the atoms mostly perpendicular to c, with 60% of its kinetic energy on Ag, 23% on Y and 17% on S. Under 40 cm⁻¹ the fit can be off by tens of cm⁻¹, and can hide a weak instability. A mode can be low because its atoms are heavy, so these shares needn't show which atom is held most loosely.", "At 600 K its phonons are strongly damped. Heat then also shifts their frequencies, which is left out, and can change the value by a third or more.", "A separate calculation of its harmonic spectrum, by frozen waves, found no imaginary mode at its own wavevectors.", "The remaining notes are on the crystal's structure and ground state.", "The crystal lies 8 meV per atom above another structure of this formula, one built by analogy with a form of YCuS₂, in space group Pnma."]}, "run_times": {"this_property": ["Drawing of randomly displaced supercells: 1 s on 4 vCPUs (AMD EPYC).", "r²SCAN single point, 24 runs: from 7 s (32 atoms, 12 k-points) to 19 s (32 atoms, 36 k-points) on 16 vCPUs, summing to 4.4 min.", "r²SCAN single point, 130 runs: from 9 s (16 atoms, 18 k-points) to 24 s (28 atoms, 12 k-points) on 4 vCPUs (AMD EPYC), summing to 33 min.", "r²SCAN DFPT permittivity and Born charges with their ground state (4 atoms, 196 k-points, further k-points of its own for the field's response): 28 s on 4 vCPUs (AMD EPYC).", "phono3py and FourPhonon, phonon Boltzmann transport with three-phonon scattering and randomly sampled four-phonon processes, after a fit of force constants to given forces (4 atoms, 3,971 three-phonon q-points): 4.6 min on 16 vCPUs (AMD EPYC).", "Together these used 4.6 vCPU-hours."]}}